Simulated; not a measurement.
{"material": "amorphous SiO₂/largely crystalline HfO₂ with an oxide layer of Be", "family": "dipole layers between amorphous silica and largely crystalline hafnia", "design": {"dopant": "Be", "codopant": null, "share": 50}, "added_cations_1e14_per_cm2": {"Be": 7.26}, "method": "Learned potentials made this structure. NEP89 quenched the two films, and PET-MAD relaxed them, and then, with every mass set to 25 u, melted the middle of the stack at 5000 K, held it at 3200 K for 4.5 ps, cooled it to 1400 K in 9 ps and then to 100 K, and relaxed it. r²SCAN at 500 eV (PAW, Γ point, dipole correction) then relaxed it for up to 12 steps, towards 0.12 eV/Å. Atoms tagged 0 stayed where the potentials put them, and those tagged 2 moved as one body. The undoped stacks' and crystalline oxides' values were calculated beforehand in the DFT code, with the same PAW files. A threshold shift is the vacuum step of a blank, which is the same stack with a layer of HfO₂, less this stack's.", "check_against_measurements": "This method missed its check: for six elements, differences between mean shifts were 0.32 V off, where 0.25 was allowed and predicting no change gives 0.44. That supports a large change's direction, and not its size. The other quantities are unchecked. No measured shift was compared for Be.", "limits": "There is no silicon channel, gate metal or fixed charge, and the layer was put at the interface by hand. The potentials have no explicit long-range electrostatics. PET-MAD's energies favour large dipoles more than r²SCAN's do, so it probably exaggerates differences between layers. The slab's free faces can set its gap. The melt's height is fixed by an assumed volume for each oxide, which the added thickness mostly repeats.", "note": "This is one small glass. Its step scatters from glass to glass by 0.6 to 1.2 V, depending on the layer, so only the mean of many is a prediction. A state's shares are as the DFT code divides it among the atoms, and another division would give other shares.", "zero_of_the_shifts": "The blank only adds HfO₂ to HfO₂, which should shift nothing, yet its vacuum step lies 0.26 ± 0.05 V from that of the stack with no layer, for an unknown cause. So the zero of these shifts is unsure by about that much, and those from the blank were mostly more negative than the measured ones.", "threshold_shift_of_all_cells_V": {"mean": 0.151, "standard_error": 0.078, "cells": 127, "mean_from_the_stack_with_no_layer": 0.411}, "r2SCAN": {"vacuum_step_hafnia_less_silica_eV": -1.039, "slab_gap_eV": 4.217, "highest_filled_state_shares": {"O": 0.94, "Si": 0.0, "Hf": 0.06, "Be": 0.0}, "lowest_empty_state_shares": {"O": 0.42, "Si": 0.01, "Hf": 0.54, "Be": 0.02}, "threshold_shift_V": -0.867, "largest_force_left_eV_per_angstrom": 0.099, "dopants": {"Be": {"effective_coordination_number": 3.05, "oxygen_bond_angstrom": 1.54, "share_of_its_oxygens_on_Si": 0.38, "share_of_its_oxygens_on_Hf": 0.76}}, "Si_O_Si_bridges": 40, "oxygens_on_one_Si": 16, "O_O_bonds": 0}, "structure_from_the_learned_potentials": {"cell_angstrom": [10.5, 10.5, 28.0], "elements": "O O O O O Si O Si O O O O Si O Si O Si O Si O O O O Si O Si Si Si O Si O O O Si O Si Si O Si Si O O Si O O Si O Si O O O O O O O Si Si O O O O Si O O O O O O Si O O Si O Hf O O O O Hf Hf O O Hf O O Hf O O Hf O Hf O O O O O Hf O Hf O O O O O O O Hf O O O Hf Hf Hf O O Hf O Hf Hf O O O Hf Hf Hf O O O O O O Hf Hf Hf O O Hf O O O O O O Hf Be Be O O O Be Be O O Be Be O Be O O Be", "tags": "0001011101010110011000000001011011100000001011011100110001011111101111011222212112112211212122221211222212212112211212122211112221121112111112121111111111111111", "positions_angstrom": [[1.98, 3.914, 8.077], [7.871, 2.614, 8.195], [5.545, 5.747, 6.699], [4.464, 7.862, 10.137], [4.013, 0.08, 6.119], [2.4, 0.599, 18.267], [3.447, 5.149, 10.412], [0.689, 5.189, 13.532], [9.98, 6.447, 5.318], [5.058, 2.212, 15.434], [4.756, 4.007, 8.467], [2.612, 1.121, 14.59], [0.583, 4.335, 8.807], [6.737, 8.795, 10.644], [3.343, 8.428, 11.172], [0.914, 9.46, 9.057], [7.845, 2.907, 6.58], [9.815, 5.008, 12.713], [1.923, 0.122, 9.648], [8.814, 4.104, 6.059], [8.344, 1.584, 5.745], [6.611, 7.559, 8.376], [1.002, 4.284, 5.664], [5.262, 9.753, 6.735], [1.362, 9.98, 6.543], [8.335, 0.04, 6.267], [10.143, 5.045, 6.158], [10.105, 1.124, 11.268], [5.351, 8.254, 6.112], [6.305, 4.826, 12.16], [9.869, 2.427, 12.266], [2.798, 0.661, 8.371], [0.568, 6.452, 14.582], [7.113, 7.82, 11.891], [1.545, 0.717, 16.888], [9.176, 7.733, 5.956], [5.084, 4.227, 6.898], [10.095, 8.07, 7.253], [2.203, 3.553, 6.489], [0.196, 9.522, 7.608], [6.27, 3.27, 6.33], [4.989, 9.603, 8.322], [4.275, 1.163, 14.437], [9.394, 0.018, 7.522], [8.834, 1.257, 10.238], [4.392, 3.888, 10.026], [2.123, 1.965, 6.184], [2.097, 5.792, 10.975], [10.052, 10.237, 11.956], [5.765, 4.036, 10.868], [6.756, 10.362, 6.606], [8.835, 9.25, 5.338], [2.099, 7.416, 10.911], [8.606, 8.066, 12.575], [10.26, 2.956, 8.98], [2.582, 0.539, 6.772], [6.294, 7.138, 6.829], [2.959, 9.97, 10.737], [7.734, 7.048, 6.148], [6.909, 6.259, 11.588], [8.524, 3.889, 10.543], [8.952, 3.772, 12.118], [7.506, 3.925, 12.859], [1.921, 5.458, 12.539], [1.056, 1.211, 10.485], [10.331, 5.324, 7.76], [3.749, 2.472, 10.443], [0.847, 5.152, 10.165], [8.774, 2.677, 9.488], [5.164, 5.085, 13.228], [3.7, 4.014, 6.081], [5.713, 8.508, 9.353], [1.114, 3.921, 14.394], [1.754, 7.251, 21.155], [5.252, 0.568, 22.682], [0.004, 0.882, 20.856], [5.251, 3.375, 22.62], [0.738, 5.692, 17.256], [8.755, 2.001, 21.15], [1.423, 2.569, 15.739], [3.842, 8.474, 12.697], [1.752, 0.568, 22.678], [3.491, 3.75, 18.585], [6.009, 7.944, 16.213], [5.256, 8.628, 22.629], [5.255, 7.252, 21.159], [1.8, 4.66, 19.208], [1.581, 10.025, 19.09], [3.505, 9.917, 22.254], [1.51, 7.351, 19.062], [0.006, 9.919, 22.252], [5.763, 4.863, 15.859], [3.504, 0.883, 20.862], [8.754, 5.816, 22.68], [5.249, 5.815, 22.682], [7.008, 8.66, 20.677], [9.009, 1.43, 16.801], [0.004, 6.135, 20.86], [1.241, 10.05, 15.229], [7.448, 0.264, 16.131], [1.752, 5.815, 22.676], [3.504, 6.135, 20.86], [1.75, 3.376, 22.615], [7.003, 6.136, 20.867], [10.315, 1.135, 15.22], [3.497, 3.405, 20.665], [0.001, 4.664, 22.245], [4.572, 1.354, 12.886], [0.004, 8.656, 20.674], [0.57, 8.326, 16.459], [10.358, 4.216, 18.569], [3.5, 4.665, 22.246], [5.253, 2.001, 21.153], [7.137, 2.724, 16.782], [4.894, 10.302, 15.091], [7.005, 9.918, 22.258], [10.371, 3.054, 16.966], [1.753, 2.0, 21.146], [7.838, 8.904, 16.986], [1.757, 8.626, 22.624], [8.753, 3.377, 22.619], [10.499, 3.406, 20.662], [1.984, 6.8, 16.035], [4.642, 8.376, 14.535], [0.155, 8.74, 18.577], [9.479, 10.174, 17.547], [7.002, 3.409, 20.667], [7.004, 0.886, 20.869], [8.756, 8.628, 22.632], [3.948, 6.482, 15.166], [2.762, 8.671, 15.377], [7.002, 4.666, 22.251], [7.117, 3.66, 18.633], [5.656, 0.876, 17.21], [8.718, 7.965, 18.589], [8.759, 0.569, 22.679], [5.169, 6.387, 17.278], [8.727, 2.289, 18.874], [5.357, 4.756, 18.511], [2.196, 2.059, 18.987], [8.559, 5.004, 18.569], [3.513, 8.659, 20.672], [3.227, 6.096, 17.58], [8.755, 7.254, 21.16], [4.017, 1.627, 11.582], [10.164, 7.807, 15.073], [5.544, 7.467, 18.96], [3.885, 0.25, 17.77], [6.506, 9.871, 18.269], [6.049, 3.362, 15.816], [7.888, 8.012, 14.019], [5.371, 2.206, 18.806], [8.607, 7.899, 15.326], [1.831, 6.003, 18.436], [9.829, 9.047, 12.741], [0.122, 8.918, 14.035], [6.348, 8.738, 19.253], [6.435, 8.105, 13.408], [2.921, 3.346, 16.749], [4.91, 5.338, 14.658]]}, "structure_after_r2SCAN": {"cell_angstrom": [10.5, 10.5, 28.0], "elements": "O O O O O Si O Si O O O O Si O Si O Si O Si O O O O Si O Si Si Si O Si O O O Si O Si Si O Si Si O O Si O O Si O Si O O O O O O O Si Si O O O O Si O O O O O O Si O O Si O Hf O O O O Hf Hf O O Hf O O Hf O O Hf O Hf O O O O O Hf O Hf O O O O O O O Hf O O O Hf Hf Hf O O Hf O Hf Hf O O O Hf Hf Hf O O O O O O Hf Hf Hf O O Hf O O O O O O Hf Be Be O O O Be Be O O Be Be O Be O O Be", "tags": "0001011101010110011000000001011011100000001011011100110001011111101111011222212112112211212122221211222212212112211212122211112221121112111112121111111111111111", "positions_angstrom": [[1.98, 3.914, 8.077], [7.871, 2.614, 8.195], [5.545, 5.747, 6.699], [4.411, 7.803, 10.075], [4.013, 0.08, 6.119], [2.23, 0.221, 18.267], [3.425, 5.072, 10.435], [0.668, 4.981, 13.541], [9.98, 6.447, 5.318], [4.893, 1.882, 15.511], [4.756, 4.007, 8.467], [2.472, 0.823, 14.629], [0.583, 4.335, 8.807], [6.649, 8.775, 10.666], [3.309, 8.34, 11.153], [0.914, 9.46, 9.057], [7.845, 2.907, 6.58], [9.805, 4.866, 12.698], [1.934, 0.102, 9.655], [8.814, 4.104, 6.059], [8.344, 1.584, 5.745], [6.611, 7.559, 8.376], [1.002, 4.284, 5.664], [5.262, 9.753, 6.735], [1.362, 9.98, 6.543], [8.335, 0.04, 6.267], [10.143, 5.045, 6.158], [10.099, 1.025, 11.276], [5.351, 8.254, 6.112], [6.284, 4.796, 12.143], [9.779, 2.296, 12.289], [2.798, 0.661, 8.371], [0.498, 6.205, 14.614], [7.039, 7.769, 11.886], [1.339, 0.421, 16.925], [9.176, 7.733, 5.956], [5.084, 4.227, 6.898], [10.095, 8.07, 7.253], [2.203, 3.553, 6.489], [0.196, 9.522, 7.608], [6.27, 3.27, 6.33], [4.989, 9.603, 8.322], [4.13, 0.879, 14.462], [9.394, 0.018, 7.522], [8.878, 1.166, 10.188], [4.382, 3.83, 10.022], [2.123, 1.965, 6.184], [2.076, 5.705, 11.011], [10.09, 10.138, 11.978], [5.744, 3.968, 10.879], [6.756, 10.362, 6.606], [8.835, 9.25, 5.338], [2.064, 7.324, 10.928], [8.528, 8.026, 12.55], [10.26, 2.956, 8.98], [2.582, 0.539, 6.772], [6.294, 7.138, 6.829], [2.942, 9.89, 10.73], [7.734, 7.048, 6.148], [6.882, 6.21, 11.529], [8.486, 3.781, 10.554], [8.896, 3.661, 12.124], [7.46, 3.878, 12.859], [1.9, 5.312, 12.564], [1.063, 1.172, 10.519], [10.331, 5.324, 7.76], [3.763, 2.4, 10.437], [0.822, 5.107, 10.185], [8.79, 2.609, 9.478], [5.153, 5.12, 13.206], [3.7, 4.014, 6.081], [5.676, 8.482, 9.346], [1.067, 3.691, 14.39], [1.606, 6.788, 21.181], [5.104, 0.105, 22.709], [-0.144, 0.419, 20.882], [5.103, 2.912, 22.647], [0.612, 5.316, 17.281], [8.607, 1.538, 21.176], [1.225, 2.278, 15.731], [3.803, 8.315, 12.676], [1.604, 0.106, 22.704], [3.352, 3.335, 18.627], [5.876, 7.573, 16.2], [5.107, 8.166, 22.655], [5.107, 6.789, 21.185], [1.691, 4.284, 19.254], [1.437, 9.619, 19.082], [3.357, 9.454, 22.28], [1.347, 6.939, 19.08], [-0.142, 9.456, 22.278], [5.629, 4.514, 15.827], [3.355, 0.42, 20.889], [8.606, 5.353, 22.706], [5.101, 5.352, 22.708], [6.86, 8.197, 20.704], [8.864, 1.053, 16.84], [-0.144, 5.672, 20.887], [1.144, 9.745, 15.27], [7.289, -0.11, 16.168], [1.604, 5.352, 22.702], [3.355, 5.672, 20.886], [1.602, 2.913, 22.641], [6.855, 5.673, 20.893], [10.171, 0.827, 15.232], [3.349, 2.942, 20.691], [-0.147, 4.202, 22.271], [4.433, 1.2, 12.93], [-0.145, 8.193, 20.7], [0.457, 8.011, 16.482], [10.258, 3.872, 18.597], [3.352, 4.202, 22.273], [5.104, 1.538, 21.18], [7.0, 2.372, 16.803], [4.755, 9.99, 15.042], [6.857, 9.455, 22.285], [10.19, 2.716, 16.998], [1.604, 1.537, 21.173], [7.698, 8.53, 16.99], [1.609, 8.164, 22.65], [8.604, 2.914, 22.645], [10.351, 2.943, 20.688], [1.875, 6.512, 16.096], [4.538, 8.058, 14.534], [-0.003, 8.341, 18.612], [9.334, 9.781, 17.559], [6.854, 2.946, 20.694], [6.856, 0.423, 20.895], [8.607, 8.165, 22.658], [3.804, 6.163, 15.191], [2.659, 8.365, 15.385], [6.854, 4.203, 22.278], [6.99, 3.238, 18.677], [5.5, 0.471, 17.247], [8.546, 7.57, 18.591], [8.61, 0.106, 22.706], [5.028, 6.001, 17.279], [8.535, 1.809, 18.893], [5.227, 4.322, 18.461], [2.058, 1.651, 19.036], [8.434, 4.58, 18.686], [3.364, 8.196, 20.699], [3.097, 5.751, 17.616], [8.607, 6.792, 21.186], [3.988, 1.577, 11.608], [10.08, 7.537, 15.064], [5.423, 7.02, 18.979], [3.699, -0.137, 17.72], [6.325, 9.437, 18.292], [5.9, 3.015, 15.869], [7.828, 7.864, 13.992], [5.225, 1.776, 18.846], [8.519, 7.631, 15.296], [1.716, 5.608, 18.449], [9.782, 8.938, 12.74], [0.035, 8.664, 14.032], [6.244, 8.279, 19.267], [6.371, 7.975, 13.411], [2.719, 2.956, 16.809], [4.822, 5.084, 14.651]]}, "run_times": ["melt and quench of 2 cells with the learned potential PET-MAD, 64 runs (160 atoms): 2,552 to 5,423 s each on 4 vCPUs (AMD EPYC, Intel Xeon).", "r²SCAN relaxation, 127 runs (160 atoms): 100 to 763 s each on 16 vCPUs (AMD EPYC, Intel Xeon).", "HSE06 single point, 4 runs (160 atoms): 381 to 795 s each on 16 vCPUs (AMD EPYC, Intel Xeon)."]}